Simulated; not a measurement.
{"formula": "Ba5Co5O14", "space_group": "C2", "property": "electric field gradients and quadrupole couplings", "method": {"name": "r²SCAN+U (U = 2.3 eV on Co)", "program": "dft", "known_error": "In our tests on 74 crystals, none a known magnet or with a U, 83 quadrupole couplings lay typically 10% from the measured ones, but small ones can be far off, and in four salts with nearly degenerate d orbitals Fe's Mössbauer splittings were mostly 1.6 to 3 times too large."}, "notes": ["The gradients are for atoms at rest. Vzz is the tensor's principal value of largest size. A coupling is the size of eQVzz/h, for the isotope's tabulated quadrupole moment Q (Stone, IAEA, INDC(NDS)-0833, 2021). A site's number counts its element's sites in the structure's order.", "The gradients are those of the magnetic state, whose order, uneven filling of the orbitals or slight distortion can give a site a gradient or an asymmetry that the structure's symmetry forbids. Where it makes a site's atoms differ, the largest is given. An NQR line leaves out the hyperfine field of that order, which would split it.", "The remaining notes are on the crystal's structure and ground state.", "In our tests on oxides, the gap in r²SCAN with a U missed measured ones by 0.5 eV on average, and was about as often too wide as too narrow.", "r²SCAN+U can choose the wrong magnetic order, or give one to a crystal that really has none.", "With a U, an order of the d orbitals can distort a crystal far more than it really does."], "caution": "The crystal's structure or ground state is in some doubt; see the notes after the results.", "values": {"sites": {"Ba1": {"Vzz_1e21_V_per_m2": -17.0, "asymmetry": 0.08, "isotope": "137Ba", "quadrupole_coupling_size_MHz": 96.9, "highest_NQR_line_MHz": 48.5}, "Ba2": {"Vzz_1e21_V_per_m2": -3.81, "asymmetry": 0.11, "isotope": "137Ba", "quadrupole_coupling_size_MHz": 21.7, "highest_NQR_line_MHz": 10.9}, "Ba3": {"Vzz_1e21_V_per_m2": 9.72, "asymmetry": 0.16, "isotope": "137Ba", "quadrupole_coupling_size_MHz": 55.4, "highest_NQR_line_MHz": 27.8}, "Co1": {"Vzz_1e21_V_per_m2": -14.5, "asymmetry": 0.25, "Vzz_axis": "at 71° to its shortest bond (to O)", "isotope": "59Co", "quadrupole_coupling_size_MHz": 147, "highest_NQR_line_MHz": 31.3}, "Co2": {"Vzz_1e21_V_per_m2": 0.74, "asymmetry": 0.76, "Vzz_axis": "at 29° to its shortest bond (to O)", "isotope": "59Co", "quadrupole_coupling_size_MHz": 7.52, "highest_NQR_line_MHz": 1.51}, "Co3": {"Vzz_1e21_V_per_m2": -7.27, "asymmetry": 0.11, "Vzz_axis": "towards a neighbouring O", "isotope": "59Co", "quadrupole_coupling_size_MHz": 73.8, "highest_NQR_line_MHz": 15.8}, "O1": {"Vzz_1e21_V_per_m2": -8.73, "asymmetry": 0.26, "isotope": "17O", "quadrupole_coupling_size_MHz": 5.4, "highest_NQR_line_MHz": 1.6}, "O2": {"Vzz_1e21_V_per_m2": -8.67, "asymmetry": 0.23, "isotope": "17O", "quadrupole_coupling_size_MHz": 5.36, "highest_NQR_line_MHz": 1.59}, "O3": {"Vzz_1e21_V_per_m2": 7.46, "asymmetry": 0.26, "isotope": "17O", "quadrupole_coupling_size_MHz": 4.62, "highest_NQR_line_MHz": 1.37}, "O4": {"Vzz_1e21_V_per_m2": 7.4, "asymmetry": 0.24, "isotope": "17O", "quadrupole_coupling_size_MHz": 4.58, "highest_NQR_line_MHz": 1.36}, "O5": {"Vzz_1e21_V_per_m2": -9.97, "asymmetry": 0.11, "isotope": "17O", "quadrupole_coupling_size_MHz": 6.17, "highest_NQR_line_MHz": 1.85}, "O6": {"Vzz_1e21_V_per_m2": 7.04, "asymmetry": 0.27, "isotope": "17O", "quadrupole_coupling_size_MHz": 4.36, "highest_NQR_line_MHz": 1.29}, "O7": {"Vzz_1e21_V_per_m2": 1.28, "asymmetry": 0.12, "isotope": "17O", "quadrupole_coupling_size_MHz": 0.791, "highest_NQR_line_MHz": 0.237}}}, "structure": {"cell": {"a": 9.828, "b": 5.663, "c": 11.868, "beta": 90.02}, "sites": [["Ba", "2a", 0, 0, 0], ["Ba", "4c", 0.1661, 0.4843, 0.7713], ["Ba", "4c", 0.1678, 0.4814, 0.4195], ["Co", "2b", 0, 0.9814, 0.5], ["Co", "4c", 0.0025, 0.9827, 0.2916], ["Co", "4c", 0.1672, 0.4839, 0.1388], ["O", "4c", 0.0712, 0.2004, 0.6009], ["O", "4c", 0.0707, 0.763, 0.6019], ["O", "4c", 0.0798, 0.2315, 0.1981], ["O", "4c", 0.08, 0.7446, 0.191], ["O", "4c", 0.1485, 0.981, 0.3967], ["O", "4c", 0.1643, 0.9862, 0.8011], ["O", "4c", 0.168, 0.4636, 0.9928]], "relaxed_in": "r²SCAN+U (U = 2.3 eV on Co)", "starting_structure": "a calculated one from the Materials Project"}, "ground_state": {"method": "r²SCAN+U", "program": "dft", "energy_above_hull_meV_per_atom": 2, "magnetic_order": "ferrimagnetic", "kind_of_order_is_decided_in_this_method": false}, "notes_on_the_results": {"notes": ["By Löwdin's projections, Co1's d orbitals hold 7.12 electrons, and dxy + dx²−y² − (dxz + dyz)/2 − dz² is −0.49, with z along the axis of Vzz; Co2's d orbitals hold 7.25 electrons, and dxy + dx²−y² − (dxz + dyz)/2 − dz² is 0.00, with z along the axis of Vzz; Co3's d orbitals hold 6.92 electrons, and dxy + dx²−y² − (dxz + dyz)/2 − dz² is −0.09, with z along the axis of Vzz. These counts move charge from anions to cations, so they compare only between sites with like neighbours, and to about 0.03 electron. A positive imbalance makes Vzz more positive, but uneven p orbitals, which aren't counted, often outweigh it.", "The remaining notes are on the crystal's structure and ground state.", "The crystal's relaxation began in space group P-3m1 with 24 atoms in the primitive cell, and didn't keep that symmetry.", "The magnetic order is undecided, since the lowest states are too close to rank with confidence.", "The electrons with a U may settle in several states, and this is the lowest that a search found in this cell."]}, "run_times": {"this_property": ["r²SCAN+U single point with electric field gradients (24 atoms, 120 k-points, spin-polarised): 2.4 min on 16 vCPUs (AMD EPYC).", "r²SCAN+U single point (24 atoms, 120 k-points, spin-polarised): 2.8 min on 16 vCPUs (AMD EPYC).", "Together these used 83 vCPU-minutes."]}}